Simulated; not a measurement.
{"formula": "Rb3YU2Se6", "space_group": "C2/m", "property": "effective masses", "method": {"name": "r²SCAN+rVV10 without spin–orbit coupling or phonons, as the bare bands' conductivity masses, averaged over each edge's carriers at 300 K", "program": "The DFT code and BoltzTraP2 26.3.1", "known_error": "We have no test on magnets or on bands as narrow as its holes', whose masses depend strongly on the functional, and whose real carriers often hop as small polarons."}, "notes": ["A carrier's mass is the harmonic mean over directions.", "The distance to the next band is the least at one k-point, among the states within 0.1 eV of the edge.", "The masses are averaged over magnetic domains.", "The moments are held in their order, which a real crystal may have lost at 300 K. Another order, even of nearly the same energy, can halve or double a heavy mass.", "Values are capped at 50 mₑ. A heavier mass is only rough, and the interpolation's noise can make it far too light.", "In reality an actinide's 5f bands are much changed by spin–orbit coupling and by correlation, which are left out, so the figures for any edge that is made of them are only a rough guide.", "The remaining notes are on the crystal's structure and ground state.", "A partly filled 5f shell has several states in r²SCAN, and a calculation can end in one that is up to 0.1 eV per atom above the lowest, with another gap and another ranking of the magnetic orders.", "The ground state's moments on uranium are the spins alone, without the orbital moments that spin–orbit coupling brings. The real moments on uranium, and their order, may be quite different, or they may vanish.", "r²SCAN puts the filled 5f levels of uranium too high and the empty ones too low, so the real gap may be much wider than r²SCAN's.", "r²SCAN+rVV10 can choose the wrong magnetic order, or give one to a crystal that really has none."], "caution": "Some of these results are doubtful; see the notes after them.", "structure": {"cell": {"a": 7.438, "b": 12.88, "c": 8.289, "beta": 107.41}, "sites": [["Rb", "2a", 0, 0, 0], ["Rb", "4g", 0, 0.3321, 0], ["Y", "2d", 0, 0.5, 0.5], ["U", "4h", 0, 0.1666, 0.5], ["Se", "4i", 0.2412, 0, 0.7017], ["Se", "8j", 0.2301, 0.337, 0.7012]], "relaxed_in": "r²SCAN+rVV10", "starting_structure": "a calculated one from the Alexandria database"}, "values": {"electron_mass_mₑ": 0.54, "electron_masses_by_direction_mₑ": {"along b": 0.45, "at 9° from a": 0.51, "at 9° from the normal to the ab plane": 0.71}, "electron_density_of_states_mass_mₑ": 1.2, "effective_density_of_conduction_states_at_300_K_per_cm3": 3.3e+19, "distance_to_the_next_conduction_band_of_its_spin_eV": 0.0, "hole_mass_mₑ": 26, "hole_masses_by_direction_mₑ": {"along b": 15, "at 8° from a": 25, "at 8° from the normal to the ab plane": "over 50"}, "hole_density_of_states_mass_mₑ": 13, "effective_density_of_valence_states_at_300_K_per_cm3": 1.2e+21, "distance_to_the_next_valence_band_of_its_spin_eV": 0.0}, "ground_state": {"method": "r²SCAN+rVV10", "program": "dft", "energy_above_hull_meV_per_atom": 3, "magnetic_order": "antiferromagnetic"}, "notes_on_the_results": {"notes": ["Two bands of one spin meet at the conduction bottom, to within 5 meV.", "Holes: 14.7 mₑ along b, 24.6 at 8° from a and 170 at 8° from the normal to the ab plane, with a harmonic mean of 26.1. Their density-of-states mass, with all bands and valleys, is 13.4 mₑ. At the edge's own wavevector, the next band of its spin lies 0.02 eV lower. Among the states within 0.1 eV of the edge, that vertical distance falls to zero.", "The gap of these bands, 0.40 eV, is well under HSE06's, 1.26, so their edges may be other states than the real ones, or have other shapes.", "The magnetic cell is twice as large as the crystal's primitive cell. That folds the bands, so the next band can be the same one, brought from another wavevector."]}, "run_times": {"this_property": ["r²SCAN+rVV10 single point with band energies, 6 runs (24 atoms, 60 k-points, spin-polarised): from 3.9 min (bands at 46 k-points) to 9.5 min (bands at 320 k-points) on 16 vCPUs, summing to 41 min.", "BoltzTraP2, band interpolation and Boltzmann transport (24 atoms, 18 bands, 708 irreducible k-points): 44 s on 4 vCPUs (Intel Xeon).", "Together these used 11 vCPU-hours."]}}